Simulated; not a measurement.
{"material": "amorphous Nb₂O₅ on SiGe₃", "family": "amorphous insulators on silicon, germanium and other cubic channels", "design": {"channel": "SiGe3", "host": "Nb", "guest": null, "share": 0.2, "nitrogen": 0}, "what": "one periodic stack of amorphous Nb₂O₅ and SiGe₃(001), with two interfaces", "formula": "Nb34Ge64O101Si24", "method": "A stack is periodic, with two abrupt interfaces on SiGe₃(001), and has no native oxide, interlayer, hydrogen or fixed charge. The insulator has just enough extra anions to take the electrons of the faces' cut bonds. The channel is an unstrained, ordered cell of eight atoms, and not a random alloy. The insulator was melted and quenched between the faces by the learned potential PET-MAD, with every mass set to 25 u, under restraints that keep the channel whole, its back bonds free of anions, the anions apart and the film unpolarised. Then r²SCAN relaxed it for up to about eight steps at one k-point, with the channel's inner planes held, and lined up the two sides by the potentials at their atoms. The insulator's edges are medians over 6 cells of the glass alone, which PET-MAD quenched and r²SCAN relaxed. They are from PBE0 with 1/ε∞ of exact exchange, in one snapshot of PET-MAD's zero-point and 300 K vibrations. The channel's edges are HSE06's at r²SCAN's lattice, with the valence edge raised as spin–orbit coupling raises r²SCAN's. The code is our DFT code, but for the channel's lattice and spin–orbit shift and the glass's ε∞, which are VASP's.", "check_against_measurements": {"summary": "This method failed its check, against internal photoemission from one group on 12 channels and photoemission from seven groups on silicon. Between channels, a change in the insulator's conduction edge over the channel's valence edge was 0.68 eV off (root mean square), where 0.5 was allowed and predicting no change gives 0.70. A change of insulator was 0.69 eV off for electrons, against 0.64, and 0.87 for holes, against 0.92. Without silica, both were about twice as far off as predicting no change. Against internal photoemission, the conduction edges of insulators other than silica lay 0.5 eV too low on silicon, on average, and 0.5 eV too high on germanium. Barriers for holes were 0.7 eV too high on average, and Al₂O₃'s and HfO₂'s on silicon 0.9 to 2.3 eV too high. Nine of the alloy channels weren't compared, SiGe among them. The channel's gap, which the barrier for electrons subtracts, is unchecked, as are the density, the permittivity and the bonds.", "properties": {}}, "caveats": ["The potential feels no long-range field, and it sets where the ions near the interface end up, and so the interface's dipole. Melting eight pairs again in r²SCAN moved their mean barriers by up to 0.7 eV, and the standard errors leave that out.", "A stack has a gap if r²SCAN gives it over 0.3 eV at its one k-point. The others are averaged in, and the mean is unsound if they are the majority.", "By our own rule, a cell is partly crystallised if its cations' strongest Bragg peak is over half a perfect crystal's. Glassy ones have 0.15 to 0.4 of it, and some lie between.", "The hybrid's gaps of these glasses can miss those of real films by about 2 eV either way. Silica's is 9.9 eV against a measured 8.9 (Afanas'ev and Stesmans, 2000)."], "this_stack": {"electron_barrier_ev": null, "hole_barrier_ev": null, "r2scan_gap_at_one_k_point_ev": 0.296}, "mean_of_all_stacks": {"electron_barrier_ev": null, "hole_barrier_ev": null, "percent_with_a_gap": 30.0}, "partly_crystallised": false, "strongest_bragg_peak_of_the_cations": 0.211, "mean_atom_of_the_channel_faces": {"bonds_to_insulator_anions": 2.125, "bonds_to_insulator_cations": 0.0, "bonds_along_the_face": 0.0, "share_with_under_four_bonds": 0.0}, "largest_force_left_ev_angstrom": 0.391, "quench_ps": 13.8, "structure_from_learned_potential": {"lattice_angstrom": [[11.229, 0.0, 0.0], [0.0, 11.229, 0.0], [0.0, 0.0, 35.542]], "sites_fractional": [["Ge", 0.9649, 0.9597, 0.3997], ["Ge", 0.2321, 0.2698, 0.3895], ["Ge", 0.9963, 0.4816, 0.3878], ["Ge", 0.2821, 0.7694, 0.3913], ["Ge", 0.4689, 0.9998, 0.398], ["Ge", 0.7805, 0.2791, 0.3957], ["Ge", 0.5607, 0.5415, 0.4122], ["Ge", 0.7458, 0.7624, 0.3877], ["Ge", 0.3652, 0.1336, 0.3555], ["Ge", 0.3959, 0.6177, 0.3557], ["Ge", 0.8735, 0.118, 0.3584], ["Ge", 0.8738, 0.6268, 0.3536], ["Si", 0.1227, 0.3809, 0.3451], ["Si", 0.1243, 0.8765, 0.3579], ["Si", 0.6271, 0.3933, 0.3608], ["Si", 0.617, 0.8942, 0.355], ["Si", 0.2451, 0.0009, 0.3175], ["Si", 0.2573, 0.5083, 0.315], ["Si", 0.7479, 0.0042, 0.3168], ["Si", 0.748, 0.5001, 0.3168], ["Ge", 0.9958, 0.2429, 0.3152], ["Ge", 0.0048, 0.7531, 0.3167], ["Ge", 0.504, 0.2588, 0.3196], ["Ge", 0.5033, 0.7561, 0.3161], ["Ge", 0.1264, 0.1236, 0.2764], ["Ge", 0.3736, 0.3764, 0.2764], ["Ge", 0.1264, 0.6236, 0.2764], ["Ge", 0.3736, 0.8764, 0.2764], ["Ge", 0.6264, 0.1236, 0.2764], ["Ge", 0.8736, 0.3764, 0.2764], ["Ge", 0.6264, 0.6236, 0.2764], ["Ge", 0.8736, 0.8764, 0.2764], ["Ge", 0.0014, 0.9986, 0.2361], ["Ge", 0.2486, 0.2514, 0.2361], ["Ge", 0.0014, 0.4986, 0.2361], ["Ge", 0.2486, 0.7514, 0.2361], ["Ge", 0.5014, 0.9986, 0.2361], ["Ge", 0.7486, 0.2514, 0.2361], ["Ge", 0.5014, 0.4986, 0.2361], ["Ge", 0.7486, 0.7514, 0.2361], ["Ge", 0.3736, 0.1236, 0.1966], ["Ge", 0.3736, 0.6236, 0.1966], ["Ge", 0.8736, 0.1236, 0.1966], ["Ge", 0.8736, 0.6236, 0.1966], ["Si", 0.1264, 0.3764, 0.1966], ["Si", 0.1264, 0.8764, 0.1966], ["Si", 0.6264, 0.3764, 0.1966], ["Si", 0.6264, 0.8764, 0.1966], ["Si", 0.2486, 0.9986, 0.158], ["Si", 0.2486, 0.4986, 0.158], ["Si", 0.7486, 0.9986, 0.158], ["Si", 0.7486, 0.4986, 0.158], ["Ge", 0.0014, 0.2514, 0.158], ["Ge", 0.0014, 0.7514, 0.158], ["Ge", 0.5014, 0.2514, 0.158], ["Ge", 0.5014, 0.7514, 0.158], ["Ge", 0.1264, 0.1236, 0.1185], ["Ge", 0.3736, 0.3764, 0.1185], ["Ge", 0.1264, 0.6236, 0.1185], ["Ge", 0.3736, 0.8764, 0.1185], ["Ge", 0.6264, 0.1236, 0.1185], ["Ge", 0.8736, 0.3764, 0.1185], ["Ge", 0.6264, 0.6236, 0.1185], ["Ge", 0.8736, 0.8764, 0.1185], ["Ge", 0.9973, 0.0035, 0.0778], ["Ge", 0.2442, 0.258, 0.0769], ["Ge", 0.0035, 0.5016, 0.0746], ["Ge", 0.2455, 0.7563, 0.0769], ["Ge", 0.4974, 0.0027, 0.076], ["Ge", 0.7485, 0.2517, 0.0779], ["Ge", 0.4926, 0.5089, 0.0798], ["Ge", 0.7452, 0.7561, 0.0777], ["Ge", 0.3633, 0.128, 0.0373], ["Ge", 0.3555, 0.6165, 0.0377], ["Ge", 0.8673, 0.1239, 0.037], ["Ge", 0.8703, 0.6301, 0.0379], ["Si", 0.1351, 0.3859, 0.0322], ["Si", 0.1246, 0.8874, 0.0379], ["Si", 0.6236, 0.3864, 0.0442], ["Si", 0.622, 0.8795, 0.0364], ["Si", 0.2229, 0.0257, 0.9969], ["Si", 0.2563, 0.4531, 0.9786], ["Si", 0.7616, 0.9836, 0.9979], ["Si", 0.7188, 0.5236, 0.0052], ["Ge", 0.018, 0.2317, 0.9997], ["Ge", 0.9737, 0.7845, 0.0003], ["Ge", 0.4757, 0.2898, 0.0066], ["Ge", 0.5083, 0.7286, 0.0], ["O", 0.5201, 0.4443, 0.8118], ["O", 0.1965, 0.2978, 0.8632], ["O", 0.7428, 0.4787, 0.5991], ["O", 0.6478, 0.4709, 0.4508], ["Nb", 0.0558, 0.1633, 0.7531], ["O", 0.9818, 0.1942, 0.6401], ["O", 0.0982, 0.5093, 0.4239], ["O", 0.6766, 0.6648, 0.9143], ["O", 0.2868, 0.9694, 0.9605], ["O", 0.9607, 0.2767, 0.9538], ["Nb", 0.3133, 0.9542, 0.906], ["O", 0.4008, 0.0444, 0.6376], ["O", 0.3078, 0.9829, 0.8444], ["O", 0.5484, 0.2683, 0.4943], ["Nb", 0.5027, 0.6968, 0.9019], ["O", 0.3011, 0.3737, 0.4198], ["Nb", 0.2648, 0.1564, 0.8402], ["O", 0.7075, 0.6288, 0.6853], ["Nb", 0.3876, 0.8513, 0.8172], ["O", 0.9887, 0.4752, 0.5379], ["O", 0.3905, 0.5823, 0.9018], ["O", 0.2228, 0.6505, 0.7607], ["Nb", 0.2561, 0.1424, 0.6359], ["O", 0.5697, 0.0988, 0.6975], ["O", 0.856, 0.6997, 0.8498], ["Nb", 0.1051, 0.127, 0.4679], ["O", 0.9204, 0.9353, 0.6707], ["Nb", 0.9134, 0.4318, 0.9397], ["O", 0.3776, 0.6873, 0.7005], ["O", 0.0384, 0.0746, 0.5206], ["O", 0.4209, 0.3564, 0.8859], ["O", 0.0794, 0.2882, 0.4858], ["Nb", 0.5741, 0.5961, 0.7955], ["O", 0.3331, 0.2724, 0.519], ["O", 0.1335, 0.184, 0.4178], ["O", 0.6277, 0.1988, 0.8867], ["O", 0.6403, 0.6789, 0.4148], ["O", 0.2245, 0.7579, 0.8333], ["O", 0.7759, 0.4534, 0.9691], ["O", 0.4299, 0.8297, 0.8767], ["O", 0.2582, 0.0832, 0.4773], ["Nb", 0.1908, 0.6193, 0.8113], ["O", 0.4117, 0.2069, 0.8309], ["O", 0.8526, 0.5415, 0.752], ["O", 0.4811, 0.7635, 0.9515], ["Nb", 0.151, 0.6709, 0.9317], ["O", 0.5637, 0.6017, 0.7431], ["O", 0.9672, 0.4111, 0.6145], ["O", 0.9472, 0.7711, 0.7696], ["O", 0.2067, 0.109, 0.6807], ["Nb", 0.8473, 0.5372, 0.7008], ["O", 0.7062, 0.7443, 0.7867], ["Nb", 0.9515, 0.8458, 0.7164], ["O", 0.3641, 0.249, 0.6028], ["O", 0.0259, 0.5757, 0.8105], ["O", 0.7669, 0.3928, 0.5228], ["O", 0.246, 0.4571, 0.5638], ["Nb", 0.3681, 0.3503, 0.5639], ["O", 0.8713, 0.4823, 0.8918], ["O", 0.1555, 0.0709, 0.5994], ["O", 0.7148, 0.1235, 0.6388], ["O", 0.5312, 0.916, 0.8036], ["O", 0.4302, 0.5564, 0.4397], ["O", 0.6618, 0.276, 0.7388], ["Nb", 0.4256, 0.1387, 0.4885], ["Nb", 0.0212, 0.1223, 0.5691], ["Nb", 0.8731, 0.4, 0.5716], ["Nb", 0.6881, 0.2268, 0.6858], ["O", 0.7068, 0.0512, 0.7809], ["O", 0.3909, 0.4135, 0.9897], ["Nb", 0.4816, 0.9694, 0.6769], ["O", 0.3501, 0.9257, 0.7028], ["O", 0.9185, 0.2194, 0.7785], ["O", 0.5836, 0.3215, 0.6488], ["O", 0.4705, 0.0421, 0.5222], ["O", 0.006, 0.0085, 0.4456], ["Nb", 0.8697, 0.07, 0.6448], ["O", 0.8525, 0.8538, 0.4126], ["O", 0.1754, 0.1599, 0.7932], ["O", 0.1942, 0.3202, 0.6459], ["O", 0.2788, 0.498, 0.8337], ["O", 0.916, 0.7038, 0.6953], ["Nb", 0.2727, 0.4313, 0.8852], ["Nb", 0.7448, 0.5929, 0.8719], ["Nb", 0.0435, 0.343, 0.6614], ["O", 0.1224, 0.1213, 0.9842], ["O", 0.5874, 0.6583, 0.8524], ["O", 0.6453, 0.4402, 0.8778], ["Nb", 0.556, 0.3353, 0.8524], ["O", 0.144, 0.5708, 0.8907], ["O", 0.6207, 0.6177, 0.9916], ["O", 0.1118, 0.2711, 0.5611], ["O", 0.3711, 0.8842, 0.4116], ["O", 0.8812, 0.2381, 0.5681], ["O", 0.2205, 0.8086, 0.9114], ["Nb", 0.6859, 0.3437, 0.4803], ["O", 0.2289, 0.3953, 0.9373], ["O", 0.5338, 0.2378, 0.9623], ["O", 0.9102, 0.0196, 0.5947], ["O", 0.782, 0.3897, 0.6835], ["O", 0.5192, 0.5773, 0.6475], ["O", 0.8623, 0.8891, 0.9858], ["O", 0.8951, 0.3803, 0.4088], ["O", 0.7506, 0.2378, 0.444], ["O", 0.1259, 0.8164, 0.7092], ["O", 0.2246, 0.4983, 0.4922], ["O", 0.7386, 0.5438, 0.815], ["Nb", 0.127, 0.3937, 0.5251], ["O", 0.5496, 0.8251, 0.658], ["Nb", 0.7476, 0.2069, 0.7776], ["O", 0.4337, 0.6906, 0.8022], ["O", 0.005, 0.4912, 0.6844], ["O", 0.0591, 0.2714, 0.7131], ["Nb", 0.5496, 0.6856, 0.6913], ["O", 0.0222, 0.0143, 0.7404], ["O", 0.2343, 0.0927, 0.8952], ["O", 0.4883, 0.0793, 0.4411], ["O", 0.8296, 0.1538, 0.698], ["O", 0.0243, 0.5296, 0.9569], ["Nb", 0.2728, 0.7855, 0.7284], ["Nb", 0.26, 0.5285, 0.4426], ["O", 0.247, 0.5994, 0.9696], ["Nb", 0.5899, 0.1242, 0.93], ["O", 0.7086, 0.0444, 0.9591], ["Nb", 0.5926, 0.4566, 0.6207], ["O", 0.6871, 0.2711, 0.8199], ["O", 0.3033, 0.8796, 0.7726], ["O", 0.5579, 0.8431, 0.7268], ["O", 0.5114, 0.4369, 0.5747], ["O", 0.795, 0.9004, 0.7328], ["Nb", 0.6624, 0.8873, 0.7644], ["O", 0.0248, 0.7564, 0.9537], ["Nb", 0.8802, 0.65, 0.7974], ["O", 0.2346, 0.6944, 0.4324], ["O", 0.472, 0.0206, 0.9169]]}, "structure_after_r2scan": {"lattice_angstrom": [[11.229, 0.0, 0.0], [0.0, 11.229, 0.0], [0.0, 0.0, 35.542]], "sites_fractional": [["Ge", 0.9656, 0.9503, 0.3969], ["Ge", 0.2416, 0.2649, 0.3874], ["Ge", 0.0006, 0.471, 0.3888], ["Ge", 0.288, 0.7582, 0.3902], ["Ge", 0.4781, 0.986, 0.3948], ["Ge", 0.7831, 0.273, 0.3972], ["Ge", 0.5869, 0.5254, 0.4214], ["Ge", 0.7499, 0.7506, 0.3893], ["Ge", 0.3715, 0.1261, 0.3549], ["Ge", 0.3948, 0.6033, 0.3537], ["Ge", 0.8727, 0.1129, 0.3584], ["Ge", 0.8801, 0.6195, 0.355], ["Si", 0.1247, 0.3752, 0.3451], ["Si", 0.1287, 0.8686, 0.3579], ["Si", 0.6309, 0.3931, 0.3645], ["Si", 0.6213, 0.879, 0.3545], ["Si", 0.2449, 0.9985, 0.317], ["Si", 0.2536, 0.5065, 0.3136], ["Si", 0.7461, 0.9996, 0.3165], ["Si", 0.7486, 0.4986, 0.3178], ["Ge", 0.9943, 0.2405, 0.3149], ["Ge", 0.0047, 0.7506, 0.3165], ["Ge", 0.5063, 0.2592, 0.3198], ["Ge", 0.4982, 0.75, 0.3152], ["Ge", 0.1264, 0.1236, 0.2764], ["Ge", 0.3736, 0.3764, 0.2764], ["Ge", 0.1264, 0.6236, 0.2764], ["Ge", 0.3736, 0.8764, 0.2764], ["Ge", 0.6264, 0.1236, 0.2764], ["Ge", 0.8736, 0.3764, 0.2764], ["Ge", 0.6264, 0.6236, 0.2764], ["Ge", 0.8736, 0.8764, 0.2764], ["Ge", 0.0014, 0.9986, 0.2361], ["Ge", 0.2486, 0.2514, 0.2361], ["Ge", 0.0014, 0.4986, 0.2361], ["Ge", 0.2486, 0.7514, 0.2361], ["Ge", 0.5014, 0.9986, 0.2361], ["Ge", 0.7486, 0.2514, 0.2361], ["Ge", 0.5014, 0.4986, 0.2361], ["Ge", 0.7486, 0.7514, 0.2361], ["Ge", 0.3736, 0.1236, 0.1966], ["Ge", 0.3736, 0.6236, 0.1966], ["Ge", 0.8736, 0.1236, 0.1966], ["Ge", 0.8736, 0.6236, 0.1966], ["Si", 0.1264, 0.3764, 0.1966], ["Si", 0.1264, 0.8764, 0.1966], ["Si", 0.6264, 0.3764, 0.1966], ["Si", 0.6264, 0.8764, 0.1966], ["Si", 0.2486, 0.9986, 0.158], ["Si", 0.2486, 0.4986, 0.158], ["Si", 0.7486, 0.9986, 0.158], ["Si", 0.7486, 0.4986, 0.158], ["Ge", 0.0014, 0.2514, 0.158], ["Ge", 0.0014, 0.7514, 0.158], ["Ge", 0.5014, 0.2514, 0.158], ["Ge", 0.5014, 0.7514, 0.158], ["Ge", 0.1264, 0.1236, 0.1185], ["Ge", 0.3736, 0.3764, 0.1185], ["Ge", 0.1264, 0.6236, 0.1185], ["Ge", 0.3736, 0.8764, 0.1185], ["Ge", 0.6264, 0.1236, 0.1185], ["Ge", 0.8736, 0.3764, 0.1185], ["Ge", 0.6264, 0.6236, 0.1185], ["Ge", 0.8736, 0.8764, 0.1185], ["Ge", 0.0008, 0.9979, 0.0782], ["Ge", 0.2492, 0.2504, 0.0769], ["Ge", 0.0083, 0.4952, 0.0753], ["Ge", 0.2529, 0.7493, 0.0777], ["Ge", 0.5022, 0.9965, 0.0766], ["Ge", 0.753, 0.246, 0.0787], ["Ge", 0.4963, 0.5042, 0.0798], ["Ge", 0.749, 0.7503, 0.0779], ["Ge", 0.367, 0.1158, 0.037], ["Ge", 0.3508, 0.6007, 0.0378], ["Ge", 0.8678, 0.114, 0.0371], ["Ge", 0.8739, 0.62, 0.0382], ["Si", 0.1381, 0.3743, 0.0324], ["Si", 0.1282, 0.8759, 0.0392], ["Si", 0.6258, 0.376, 0.0448], ["Si", 0.6217, 0.8677, 0.0362], ["Si", 0.225, 0.0095, 0.9975], ["Si", 0.2633, 0.4367, 0.9809], ["Si", 0.7674, 0.9666, 0.9998], ["Si", 0.7213, 0.5127, 0.0065], ["Ge", 0.024, 0.2152, 0.0014], ["Ge", 0.9809, 0.7714, 0.0014], ["Ge", 0.4825, 0.274, 0.007], ["Ge", 0.5072, 0.7113, 0.0017], ["O", 0.5184, 0.4001, 0.8126], ["O", 0.2041, 0.2607, 0.8659], ["O", 0.7852, 0.4178, 0.6002], ["O", 0.6535, 0.4556, 0.4638], ["Nb", 0.0618, 0.106, 0.7548], ["O", 0.0232, 0.1318, 0.6357], ["O", 0.1086, 0.4991, 0.4238], ["O", 0.6809, 0.6261, 0.9138], ["O", 0.2837, 0.9437, 0.9612], ["O", 0.9625, 0.2575, 0.9554], ["Nb", 0.3173, 0.9185, 0.9077], ["O", 0.4327, 0.9938, 0.6375], ["O", 0.3219, 0.9466, 0.8455], ["O", 0.5553, 0.2447, 0.508], ["Nb", 0.5074, 0.6602, 0.9037], ["O", 0.312, 0.3636, 0.4193], ["Nb", 0.2655, 0.1173, 0.8423], ["O", 0.723, 0.5966, 0.6907], ["Nb", 0.3962, 0.8124, 0.818], ["O", 0.0332, 0.432, 0.542], ["O", 0.3982, 0.5423, 0.903], ["O", 0.2251, 0.6055, 0.7645], ["Nb", 0.2852, 0.0849, 0.63], ["O", 0.604, 0.0167, 0.6977], ["O", 0.8576, 0.6558, 0.8475], ["Nb", 0.121, 0.1065, 0.463], ["O", 0.9392, 0.881, 0.6691], ["Nb", 0.9124, 0.4086, 0.9408], ["O", 0.3839, 0.6305, 0.7039], ["O", 0.0651, 0.0407, 0.5166], ["O", 0.4258, 0.3164, 0.8875], ["O", 0.1033, 0.2596, 0.4868], ["Nb", 0.574, 0.5481, 0.7967], ["O", 0.3337, 0.2395, 0.5121], ["O", 0.1421, 0.1769, 0.4155], ["O", 0.6302, 0.1588, 0.8866], ["O", 0.6607, 0.6655, 0.4216], ["O", 0.2314, 0.7196, 0.8341], ["O", 0.7783, 0.4397, 0.9705], ["O", 0.4392, 0.79, 0.8764], ["O", 0.2744, 0.0512, 0.4689], ["Nb", 0.1938, 0.5771, 0.8154], ["O", 0.4118, 0.1699, 0.8324], ["O", 0.8576, 0.4832, 0.7511], ["O", 0.4808, 0.7341, 0.9509], ["Nb", 0.1467, 0.6409, 0.931], ["O", 0.5675, 0.5431, 0.744], ["O", 0.0089, 0.355, 0.6172], ["O", 0.9517, 0.7135, 0.7671], ["O", 0.2204, 0.0278, 0.6699], ["Nb", 0.8592, 0.4836, 0.6998], ["O", 0.7122, 0.696, 0.7851], ["Nb", 0.9637, 0.7887, 0.7148], ["O", 0.3985, 0.1849, 0.5906], ["O", 0.0284, 0.5277, 0.8125], ["O", 0.8039, 0.348, 0.5242], ["O", 0.306, 0.4016, 0.5611], ["Nb", 0.4282, 0.2934, 0.5559], ["O", 0.8711, 0.4439, 0.8916], ["O", 0.1957, 0.0146, 0.5909], ["O", 0.7377, 0.0415, 0.6359], ["O", 0.5376, 0.8706, 0.8005], ["O", 0.4434, 0.5446, 0.4404], ["O", 0.6804, 0.2093, 0.7336], ["Nb", 0.4327, 0.1086, 0.4846], ["Nb", 0.0577, 0.0786, 0.5655], ["Nb", 0.9168, 0.3487, 0.572], ["Nb", 0.7, 0.1487, 0.6808], ["O", 0.7232, 0.9969, 0.7801], ["O", 0.4003, 0.3961, 0.9881], ["Nb", 0.4965, 0.8992, 0.6757], ["O", 0.3629, 0.8698, 0.702], ["O", 0.9208, 0.1731, 0.7758], ["O", 0.6041, 0.2339, 0.644], ["O", 0.4703, 0.0067, 0.5177], ["O", 0.0082, 0.0013, 0.4427], ["Nb", 0.8998, 0.0105, 0.6393], ["O", 0.8547, 0.8476, 0.4124], ["O", 0.1739, 0.1099, 0.7963], ["O", 0.2312, 0.2569, 0.6466], ["O", 0.2889, 0.4584, 0.8355], ["O", 0.9392, 0.643, 0.6931], ["Nb", 0.2782, 0.3968, 0.8879], ["Nb", 0.746, 0.5522, 0.8712], ["Nb", 0.0753, 0.2734, 0.6604], ["O", 0.1279, 0.1074, 0.984], ["O", 0.5906, 0.6144, 0.852], ["O", 0.6495, 0.398, 0.8768], ["Nb", 0.5571, 0.2897, 0.8538], ["O", 0.1508, 0.5397, 0.8885], ["O", 0.6242, 0.6061, 0.9918], ["O", 0.1344, 0.2286, 0.5616], ["O", 0.3807, 0.872, 0.4098], ["O", 0.9071, 0.1865, 0.5705], ["O", 0.2254, 0.7767, 0.9105], ["Nb", 0.6955, 0.3171, 0.4871], ["O", 0.234, 0.3722, 0.9396], ["O", 0.538, 0.2116, 0.9627], ["O", 0.9465, 0.9645, 0.5913], ["O", 0.7619, 0.3634, 0.676], ["O", 0.5458, 0.4947, 0.6545], ["O", 0.8694, 0.875, 0.9867], ["O", 0.8985, 0.372, 0.4113], ["O", 0.7467, 0.2276, 0.4458], ["O", 0.1376, 0.7657, 0.7097], ["O", 0.2364, 0.479, 0.4919], ["O", 0.7417, 0.4954, 0.8146], ["Nb", 0.1754, 0.3556, 0.5248], ["O", 0.5455, 0.7517, 0.6559], ["Nb", 0.7514, 0.1556, 0.777], ["O", 0.439, 0.6492, 0.8023], ["O", 0.0064, 0.4059, 0.6889], ["O", 0.0951, 0.1964, 0.7132], ["Nb", 0.5591, 0.6182, 0.6921], ["O", 0.0264, 0.9568, 0.742], ["O", 0.23, 0.0515, 0.8951], ["O", 0.5083, 0.0659, 0.438], ["O", 0.8612, 0.1263, 0.6874], ["O", 0.0253, 0.5113, 0.9546], ["Nb", 0.2824, 0.7323, 0.7305], ["Nb", 0.2708, 0.5181, 0.4418], ["O", 0.2483, 0.5795, 0.9675], ["Nb", 0.5915, 0.0938, 0.9318], ["O", 0.7145, 0.0223, 0.96], ["Nb", 0.642, 0.3868, 0.6271], ["O", 0.6777, 0.2226, 0.8169], ["O", 0.3085, 0.835, 0.7729], ["O", 0.5674, 0.7852, 0.725], ["O", 0.558, 0.3782, 0.5814], ["O", 0.8052, 0.8436, 0.7298], ["Nb", 0.6722, 0.8363, 0.7615], ["O", 0.0328, 0.7386, 0.9547], ["Nb", 0.8838, 0.5954, 0.7964], ["O", 0.2463, 0.6834, 0.4325], ["O", 0.4747, 0.9861, 0.9197]]}, "definitions": "The barrier for holes is the channel's valence edge less the insulator's, and that for electrons is the insulator's conduction edge less the channel's. By our own rule, the glass's valence edge passes over one filled level for every 20 anions, which in oxides usually puts it 0.2 to 0.7 eV under the highest, and with nitrogen can put it further. Its conduction edge passes over up to as many empty levels that are spread over fewer than ten atoms.", "notes_on_the_results": {"why_null": "Most of this design's stacks have no gap, so charge can cross their interfaces and pin the line-up. The mean barriers are left null, as are those of each stack with no gap."}, "run_times": ["r²SCAN and HSE06 on the channel's crystal in our DFT code (8 atoms): 227 s on 16 vCPUs (AMD EPYC).", "melt, quench and vibrations of the glass with PET-MAD, 6 runs (98 atoms): 1,696 to 1,790 s each on 4 vCPUs (Intel Xeon).", "r²SCAN relaxation of the glass in our DFT code, 6 runs (98 atoms): 217 to 749 s each on 16 vCPUs (AMD EPYC, Intel Xeon).", "levels of the glass in our DFT code, once with HSE06 and twice with dielectric-dependent PBE0, 6 runs (98 atoms): 242 to 459 s each on 16 vCPUs (AMD EPYC).", "melt and quench of the insulator on the channel with PET-MAD, 10 runs (223 atoms): 656 to 1,384 s each on 16 vCPUs (AMD EPYC, Intel Xeon).", "r²SCAN relaxation of the stack in our DFT code, 10 runs (223 atoms): 254 to 726 s each on 16 vCPUs (AMD EPYC, Intel Xeon)."]}